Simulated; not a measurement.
{"film": "amorphous InGaZnO₄ (cooled at 270 K/ps)", "defect": "an oxygen vacancy", "method": "Plane-wave PAW DFT in VASP 6.6.1, with the potentials In_d, Ga_d_GW, Zn, O and H, at 450 eV, in a periodic amorphous cell of about 72 metal atoms, made self-consistent at the one k-point (¼, ¼, ¼). Each run begins with a rough one in PBEsol, which in a charged cell gives a BRMIX warning, as it starts from neutral atoms. Every run is a single point at a structure that r²SCAN relaxed in our DFT code, in a cell that a learned potential had quenched. A defect's structure is a minimum from a search about one site. It needn't be the lowest there, nor its charge the stable one. The cell has one defect for about 100 O, and a uniform background cancels any charge. Its O are matched to the perfect film's by the least movement, which also names any vacant site, and a distance from the defect is from the nearest of that site and its H. r²SCAN and LAK are meta-GGAs, and HSE06 is a screened hybrid. A shift is a core electron's binding energy, as XPS sees it, less its element's mean in the perfect cell. An initial-state shift has no hole, and is that of the depth of r²SCAN's 1s level, for the metals too. A shift with the hole comes from the cost in total energy of taking an electron from one atom's O 1s, In 3d, Ga 2p or Zn 2p shell and out of the cell, while the valence electrons relax, without spin, and the atoms and the other core electrons are held. That cost less the 1s level's depth is set against its mean over eight O, or two atoms of that metal, drawn at random from the perfect cell, and the difference is added to the initial-state shift. A defect's cell is aligned with the perfect one on the levels of the half of the atoms that lie furthest from the defect. The atoms described are any hydroxyl's O, the nearest metal to any H on metal and, where electrons are trapped, the nearby metal or pair of metals whose spheres gain most s electrons in r²SCAN. Beside an H, those must also match the metals that hold the electrons in our DFT code. If that leaves no O or no metal, the most changed one is added, which is that within 4 Å whose 1s level the defect moves most, up or down. In, Ga and Zn count as bonded to O within 2.65, 2.35 and 2.5 Å, and to H within 2.45, 2.2 and 2.25, and H to O within 1.3.", "film's_making": "The film is modelled by 8 cubic, periodic and stoichiometric cells of 168 atoms, with no surface and no hydrogen of their own. A learned potential cooled each from a melt, at 270 K/ps from 1,900 to 700 K, at no pressure. r²SCAN relaxed the cells to zero pressure, though a cube keeps a shear stress of about 1 GPa, and aged them: it put a vacancy (neutral, and +2) or a proton at each O, or a hydride beside each metal atom, relaxed, undid that and relaxed again, and kept any form that was over 0.04 eV lower with no O–O or metal–metal bond. A wider search can still find lower ones. A sputtered or ALD film isn't made so, and its structure may differ.", "known_errors": "An initial-state shift can have the wrong sign beside a defect: in our first 450 or so defects, r²SCAN's hole added 0.4 to 1.0 eV at a hydroxyl, and took 0.3 to 1.0 eV from a metal with trapped electrons, 0.2 ± 0.1 from a hydride's metal and 0.1 ± 0.2 from an O beside a vacancy. Beside a charged defect that was alone, with no free carriers, the shifts would be roughly 0.2 eV higher for each positive charge and lower for each negative one, which can be 100% of them, and that isn't added. The few drawn atoms leave the zero of the shifts with a hole unsure by about 0.04 eV, or 8% of a shift of 0.5 eV. In five defects' cells, a cutoff of 600 eV or four k-points moved r²SCAN's shifts by at most 0.01 eV, or 2% of their mean size. Between gases, such shifts were within about 5% of those of PySCF with all electrons, though each metal had only two or three gases. No larger cell was tried, and no second code has repeated a film.", "lab_check": "Against hydroxyls' measured O 1s shifts in eight crystalline hydroxides and oxyhydroxides, r²SCAN's were 14% (0.16 eV) off on average, mostly too small, which passes our bar of 25%. LAK's and HSE06's were 12% off. In amorphous InGaZnO₄, ZnGa₂O₄ and ZnAl₂O₄, seven separations of O 1s from a metal's line, less the same in that metal's own oxide, were 92% (0.23 eV) off in r²SCAN, which misses that bar, though the sources themselves scatter by 0.1 to 0.3 eV. The shifts of metal–metal bonds in GaSe and InSe had the right sign and were 33% too small, but are too few for a test. No shift at a vacancy or a hydride was checked.", "series": "XPS shifts: oxygen vacancies in amorphous InGaZnO₄ (cooled at 270 K/ps)", "cell": {"name": "cell 8, site 107", "atoms_with_no_defect": "In24 Ga24 Zn24 O96", "side_Å": 12.96, "film's_density_g/cm³": 5.75}, "charge": "+2", "metals_about_the_vacant_site_in_the_perfect_film": "InZn2", "atoms_within_4_Å_of_the_defect_or_described_below,_by_their_numbers_in_this_cell,_xyz_in_Å": "the vacant site: 0.00 0.00 0.00; Zn 69: 0.92 -1.23 2.12; Zn 51: 1.86 1.76 -0.79; O 140: 2.00 0.43 -2.10; O 77: -0.85 -2.63 -1.30; In 2: -2.50 -1.55 -0.87; O 76: -2.98 0.36 -1.48; O 90: -0.51 -2.41 2.30; O 83: 3.00 1.40 0.68; O 75: 0.61 2.58 2.20; O 152: 1.38 0.24 3.18; O 102: 1.96 -2.62 1.36; Zn 49: 0.67 0.92 -3.36; Ga 46: 2.21 1.73 2.30; O 79: 0.97 3.44 -0.70; O 116: -0.79 -0.34 -3.60; O 156: -0.59 2.31 -2.90; Zn 61: -0.11 -2.20 -3.15", "about_this_form": ["The perfect film here is a lower form of the cell, to which the search for this defect led, though the drawn atoms are the first form's.", "The film doesn't go back once this defect is undone, so its changes include a lasting rearrangement."], "atoms": [{"line": "O 1s of atom 152", "is": "the most changed O within 4 Å", "neighbours_(and_how_many_O_each_metal_has)": "Zn at 1.86 Å (3 O), Ga at 1.92 Å (4 O), Zn at 2.14 Å (5 O), In at 2.27 Å (5 O)", "from_the_defect_Å": 3.47, "in_the_perfect_film": "Ga at 1.87 Å (4 O), Zn at 1.99 Å (5 O), Zn at 2.03 Å (4 O), In at 2.29 Å (5 O)", "moved_from_there_Å": 0.37, "initial-state_shift_in_r²SCAN_eV": 0.94, "of_which_the_change_from_the_perfect_film_eV": 0.62, "shift_with_the_hole_eV": {"r²SCAN": 1.02, "LAK": 1.01, "HSE06": 1.03}}, {"line": "Zn 2p of atom 69", "is": "the most changed metal within 4 Å", "neighbours": "O at 1.86, 1.87 and 1.89 Å; nearest metal Ga at 2.75 Å", "from_the_defect_Å": 2.62, "in_the_perfect_film": "O at 1.87, 1.93, 2.03 and 2.04 Å; nearest metal Zn at 2.91 Å", "moved_from_there_Å": 0.8, "initial-state_shift_in_r²SCAN_eV": 0.74, "of_which_the_change_from_the_perfect_film_eV": 1.19, "shift_with_the_hole_eV": {"r²SCAN": 0.62, "LAK": 0.58, "HSE06": 0.67}}], "other_atoms_within_4_Å": {"columns": "the atom (and its neighbours), its distance from the defect in Å, its initial-state shift in r²SCAN, and the change in that from the perfect film, in eV", "rows": ["Zn 51 (3 O, was 4 O) 2.68 0.84 0.76", "O 140 (GaZn2, was GaZn3) 2.93 0.40 0.08", "O 77 (InGaZn) 3.06 0.45 0.61", "In 2 (4 O, was 5 O) 3.07 0.41 0.55", "O 76 (In3) 3.35 0.15 0.39", "O 90 (Ga2Zn) 3.37 -0.23 0.40", "O 83 (GaZn2, was Ga2Zn2) 3.38 0.33 -0.62", "O 75 (Ga2, was InGa2) 3.45 -0.35 -0.15", "O 102 (Ga2Zn, was Ga2Zn2) 3.54 0.07 0.05", "Zn 49 (4 O) 3.55 0.06 -0.03", "Ga 46 (4 O) 3.63 -0.11 -0.21", "O 79 (Ga2Zn) 3.64 0.64 0.43", "O 116 (InGaZn2) 3.70 0.10 0.00", "O 156 (InGaZn) 3.76 -0.20 -0.14", "Zn 61 (4 O) 3.85 -0.22 0.00"]}, "initial-state_shifts_in_r²SCAN_of_the_cell's_95_O": {"mean_change_from_the_perfect_film_of_the_11_within_4_Å_eV": 0.15, "greatest_eV": {"here": 1.24, "at_the_same_sites_in_the_perfect_film": 1.02}, "number_over_+0.8_eV": {"here": 5, "at_the_same_sites_in_the_perfect_film": 4}}, "rough_addition_to_the_shifts_beside_the_defect_if_it_were_alone,_with_no_background_or_free_carriers,_as_a_point_charge_in_the_film's_calculated_static_permittivity_eV": 0.42, "mean_seconds_for_one_hole_on_16_vCPUs,_with_the_last_two_starting_from_r²SCAN's_orbitals": {"the start in PBEsol": 288, "r²SCAN": 525, "LAK": 546, "HSE06": 3066}, "run_times": ["r²SCAN ground state, with core levels and field gradients, in VASP, 2 runs (167 to 168 atoms): 798 to 943 s each on 16 vCPUs (AMD EPYC, Intel Xeon).", "single points with a core hole in r²SCAN, then LAK, then HSE06, in VASP, 2 runs (167 atoms): 3,627 to 5,228 s each on 16 vCPUs (AMD EPYC, Intel Xeon).", "LAK ground state, with core levels and field gradients, in VASP (167 atoms): 1,013 s on 16 vCPUs (Intel Xeon).", "HSE06 ground state, with core levels and field gradients, in VASP (167 atoms): 3,587 s on 16 vCPUs (AMD EPYC)."]}